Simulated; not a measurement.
{"defect": "Al in place of Hf", "place": "5.5 Å from the electrode's outer plane at interface 1, in the monoclinic HfO₂", "stack": "monoclinic HfO₂(010) between Mo(110) electrodes", "series": ["Al in place of the oxide's cation, in a stack of monoclinic HfO₂(010) between Mo(110) electrodes, by its depth"], "model": "The clean cell has 243 atoms and an area of 107 Å², with sides of 10.6 and 10.2 Å. It repeats the electrode and the oxide with no vacuum, so it's a shorted capacitor with two interfaces, whose outer planes of metal are 21.0 Å apart. The electrode is 5 atomic planes of bcc Mo(110). It's strained by +2.5% and −1.0% in the plane, to fit the oxide, which has r²SCAN's lattice. The oxide has its exact formula, with no further oxygen for the electrode. From interface 1 to 2, its planes of 8 cations have 8, 16, 16, 16, 16, 16, 16 and 8 O atoms before, between and after them. The learned potential PET-MAD annealed its faces from 2200 K, with springs that kept the electrode whole and the layers from mixing. r²SCAN took the lowest of 3 such stacks, tried 14 local disturbances on it (none of the last round lowered it by over 0.06 eV), and relaxed its atoms and period. It is one model, and a real interface has many structures.", "method": "Plane-wave PAW DFT, with waves that fade out about a cutoff of 510 eV and end at 561, a shifted 2×2×1 k-mesh and 0.2 eV of Gaussian smearing, extrapolated to none. The meta-GGA r²SCAN and the screened hybrid HSE06 each relaxed all the atoms, and the meta-GGA LAK is a single point on r²SCAN's structures. Each functional's last run had a search for lower electronic states, and a free spin unless a note says otherwise. A hybrid gives the oxide the widest gap of these, and is the least suited to the metal. The learned potential PET-MAD relaxed 13 starts at this site. r²SCAN relaxed 3 of the resulting forms, and then the lowest with its ions moved as for a higher and a lower charge. HSE06 began from r²SCAN's lowest, from any near rival of another charge, and with those moves if a level lay near the Fermi level. Before r²SCAN's lowest form was chosen, another learned potential relaxed 64 distortions of the best so far, which gave no new form to try. The lattice is the clean stack's. Every formation energy includes r²SCAN's step to a 4×4×1 mesh, which is +0.04 eV. The oxide's band edges are its bulk's in the same functional, lined up by the potential at its inner atoms. The cell is neutral, so any charge on the defect comes from the electrodes, whose Fermi level sets it. Every value is for this cell's 9.4 × 10¹³ defects per cm², with no correction to a lone defect. Inside the oxide that density favours smaller charges, lowers a positive defect's levels and raises a negative one's. No value has vibrations or temperature.", "known_errors": "Against 10 measured barriers for electrons, in stacks with stoichiometric interfaces, HSE06 was 1.34 eV off on average (42% of their size), mostly too low. That failed our check, as it did no better between like cases than predicting no change. Against 8 measured barriers for electrons, in stacks with oxidised interfaces, HSE06 was 0.80 eV off on average (25% of their size), mostly too low. That failed our check, as it did no better between like cases than predicting no change. A defect's shift of the barrier had the measured sign in 9 of 9 cases in HSE06, as a median over sites, though 7 of those medians were under 0.1 eV. No formation energy or size of a shift was checked. Where this model's barriers differ from a real gate's, a defect inside the oxide can take another charge there, and its energy differs by about its charge times that. In r²SCAN, doubling the cell's area (at one k-point) lowered the formation energies of charged defects inside the oxide by 0.07 to 0.21 eV in HfO₂ (four cases, averaging 3.5% of their mean size) and by 0.4 to 0.5 eV in SiO₂ (three, 23%). It moved two in amorphous Al₂O₃ by −0.1 and +0.7 eV, the second of which had rebuilt the small cell's glass, and two at an interface by up to 0.06 eV. A harder search, from other random starts, agreed within 0.02 eV in 22 of 23 sampled cases, and lowered one O vacancy in a glass by 1.4 eV (23%). Both used only PET-MAD. Further starts from another learned potential lowered 5 of 50 cases by over 0.1 eV, by a median of 0.4 eV (19%) and up to 4.8, and the method says whether this case had those. No search annealed, so a lower form can still be missed, above all in a glass.", "notes": ["In r²SCAN charge −1 is only 0.07 eV higher."], "conventions": "A formation energy exchanges atoms with fcc Al and hcp Hf. A solid element has its r²SCAN structure and no spin, and a hybrid's energy for a metal is a doubtful zero. Edges and peaks count from the Fermi level, and the near atoms' places from the defect, with z rising through the oxide from interface 1 to 2. The barrier runs from the Fermi level to the oxide's conduction edge, and HSE06's is for its own relaxed stack. The bands' shift fades towards a far electrode because the two are shorted. A peak is one in the density of Kohn–Sham states on the oxide's atoms near the defect, between −5 and +2.8 eV, and isn't a charge transition level. An orbital of both spins that lay wholly on those atoms would count as two states. The defect's charge state counts from the clean site, and is inferred from the count of electrons, the spin and the electrode's gain of Bader electrons, where those agree. Other charge states are given if they were found within 0.7 eV in r²SCAN, or 0.35 in HSE06. The electrode's gain is a tenth to four fifths of the charge, since the oxide's polarisation offsets part of it, and its outer layer can take part.", "the_site_in_the_clean_stack_in_r²SCAN": [{"atom": "Hf114", "bonds_angstrom": ["O 2.03", "O 2.03", "O 2.12", "O 2.16", "O 2.20", "O 2.20", "O 2.25"], "bader_charge": 2.72}], "formation_energy_eV": {"HSE06": 2.03, "LAK": 1.96, "r²SCAN": 2.0}, "inferred_charge_state": {"HSE06": "−1", "LAK": "−1", "r²SCAN": "not clear"}, "other_charge_states_found_eV_higher": {"r²SCAN": {"−1": 0.07}}, "electron_barrier_of_the_clean_interface_eV": {"HSE06": 1.46, "LAK": 1.26, "r²SCAN": 1.12}, "agreement_of_the_functionals": {"formation_energy": "the same sign in all, with a spread of 0.07 eV, or 4% of its mean size"}, "relaxed_structure": {"HSE06": {"bonds_angstrom": {"Al244": {"O106": 1.85, "O130": 1.9, "O102": 1.94, "O119": 1.96, "O124": 2.07, "O98": 2.09}}, "broken_bonds_angstrom": {"Hf86–O102": 3.22}, "largest_move_of_a_host_atom_angstrom": {"within 5 Å": 0.42, "beyond": 0.16}, "near_atoms_angstrom": {"Al244": [0.0, 0.0, 0.0], "O106": [0.07, -1.58, -0.96], "O130": [0.96, -0.75, 1.46], "O102": [1.29, 1.04, -1.0], "O119": [-1.64, -0.87, 0.63], "O124": [-0.98, 1.48, 1.08], "O98": [-1.15, 0.95, -1.47], "O120": [1.78, 1.8, 1.35], "Hf111": [-1.68, -2.59, -0.42], "Hf135": [-2.47, 0.17, 2.14], "Hf88": [0.29, 2.19, -2.45], "Hf109": [-2.36, 2.37, -0.43], "Hf134": [2.75, 0.19, 2.14], "Hf136": [0.21, 2.4, 2.57], "O82": [-0.39, -1.0, -3.4], "O94": [2.59, -1.56, -2.0], "Hf87": [-2.15, -0.07, -2.93]}}, "r²SCAN": {"bonds_angstrom": {"Al244": {"O106": 1.85, "O130": 1.9, "O102": 1.94, "O119": 1.97, "O98": 2.03, "O124": 2.1}}, "broken_bonds_angstrom": {"Hf86–O102": 3.16}, "largest_move_of_a_host_atom_angstrom": {"within 5 Å": 0.44, "beyond": 0.17}}}, "other_minima_without_the_electronic_search": {"HSE06": [{"eV_higher": 0.08, "bonded_to": "five O"}], "r²SCAN": [{"eV_higher": 0.07, "bonded_to": "five O"}]}, "electrons": {"HSE06": {"oxide_edges_nearest_the_defect_in_the_clean_stack_eV": {"valence": -4.21, "conduction": 1.47}, "those_edges_as_the_layer_of_defects_shifts_them_eV": {"valence": -4.0, "conduction": 1.68}, "peaks_that_it_adds_in_that_gap": "none found", "bader_electrons_gained_by_the_electrode": -0.23, "bader_charges": {"Al244": 2.59, "O106": -1.44, "O130": -1.47, "O102": -1.46, "O119": -1.43, "O124": -1.47, "O98": -1.43}, "their_changes_from_the_clean_stack": {"O106": -0.09, "O130": -0.1, "O102": -0.07, "O119": -0.06, "O124": -0.06, "O98": -0.03}, "spin_on_the_near_atoms_muB": 0.0, "shift_of_the_oxide's_bands_eV_by_distance_from_that_interface": {"4 Å": 0.14, "8 Å": 0.22, "11 Å": 0.2, "14 Å": 0.13, "17 Å": 0.06}}, "LAK": {"oxide_edges_nearest_the_defect_in_the_clean_stack_eV": {"valence": -3.54, "conduction": 1.27}, "those_edges_as_the_layer_of_defects_shifts_them_eV": {"valence": -3.32, "conduction": 1.49}, "peaks_that_it_adds_in_that_gap": "none found", "bader_electrons_gained_by_the_electrode": -0.19, "bader_charges": {"Al244": 2.6, "O106": -1.45, "O130": -1.47, "O102": -1.46, "O119": -1.43, "O98": -1.44, "O124": -1.47}, "their_changes_from_the_clean_stack": {"O106": -0.09, "O130": -0.1, "O102": -0.07, "O119": -0.06, "O98": -0.04, "O124": -0.06}, "spin_on_the_near_atoms_muB": 0.0, "shift_of_the_oxide's_bands_eV_by_distance_from_that_interface": {"4 Å": 0.14, "8 Å": 0.24, "11 Å": 0.21, "14 Å": 0.14, "17 Å": 0.07}}, "r²SCAN": {"oxide_edges_nearest_the_defect_in_the_clean_stack_eV": {"valence": -3.46, "conduction": 1.12}, "those_edges_as_the_layer_of_defects_shifts_them_eV": {"valence": -3.25, "conduction": 1.33}, "peaks_that_it_adds_in_that_gap": "none found", "bader_electrons_gained_by_the_electrode": -0.17, "bader_charges": {"Al244": 2.6, "O106": -1.42, "O130": -1.45, "O102": -1.44, "O119": -1.41, "O98": -1.42, "O124": -1.45}, "their_changes_from_the_clean_stack": {"O106": -0.1, "O130": -0.11, "O102": -0.07, "O119": -0.07, "O98": -0.04, "O124": -0.06}, "spin_on_the_near_atoms_muB": 0.0, "shift_of_the_oxide's_bands_eV_by_distance_from_that_interface": {"4 Å": 0.13, "8 Å": 0.22, "11 Å": 0.2, "14 Å": 0.14, "17 Å": 0.07}}}, "run_times": ["search of the defect's forms with the learned potential PET-MAD (243 atoms): 173 s on 16 vCPUs (AMD EPYC).", "relaxation with r²SCAN (243 atoms): 127 s on 16 vCPUs (AMD EPYC).", "single point with r²SCAN, 5 runs (243 atoms): 264 to 2,210 s each on 32 vCPUs (AMD EPYC, AMD EPYC 9755, Intel Xeon).", "relaxation with r²SCAN, 5 runs (243 atoms): 445 to 1,024 s each on 32 vCPUs (AMD EPYC, AMD EPYC 9755, Intel Xeon).", "relaxations with a learned potential, and not DFT (243 atoms): 11 s on one shared H100.", "single point with HSE06, 2 runs (243 atoms): 216 to 222 s each on one H200.", "relaxation with HSE06 (243 atoms): 44 s on one H100.", "relaxation with HSE06, 2 runs (243 atoms): 1,600 to 1,707 s each on 60 vCPUs (AMD EPYC, Intel Xeon).", "run in the DFT code that needed a larger machine, 2 runs (243 atoms): 3,603 to 3,804 s each on 60 vCPUs (AMD EPYC).", "single point with HSE06, 2 runs (243 atoms): 263 to 270 s each on one H100.", "single point with LAK, 3 runs (243 atoms): 887 to 4,653 s each on 32 vCPUs (AMD EPYC, Intel Xeon)."]}